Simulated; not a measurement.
{"formula": "V2F7", "space_group": "C2/c", "property": "band gap and magnetic moments under pressure", "method": {"name": "r²SCAN+U (U = 1 eV on V), from cells of slightly less and more volume with the shape and atoms relaxed, at 0 K", "program": "dft", "known_error": "In our tests of r²SCAN on nine mostly stiff crystals without moments, the gap's dE/d ln V was on average 1.0 eV from the measured one and its dE/dP 7 meV per GPa, though a soft crystal's error per GPa can be many times that, and those tests say nothing of a magnet's slopes."}, "notes": ["The remaining notes are on the crystal's structure and ground state.", "In our tests on five chlorides and bromides, the gap in r²SCAN with a U was up to 1.5 eV too narrow. We have tested no fluoride, whose gap may be several eV too narrow.", "r²SCAN+U can choose the wrong magnetic order, or give one to a crystal that really has none.", "With a U, an order of the d orbitals can distort a crystal far more than it really does."], "caution": "Some of these results are doubtful; see the notes after them.", "structure": {"cell": {"a": 12.975, "b": 6.544, "c": 7.307, "beta": 123.98}, "sites": [["V", "4a", 0, 0, 0], ["V", "4c", 0.25, 0.25, 0], ["F", "4e", 0, 0.0992, 0.25], ["F", "8f", 0.1229, 0.2018, 0.0545], ["F", "8f", 0.1312, 0.1923, 0.6933], ["F", "8f", 0.2098, 0.4932, 0.4532]], "relaxed_in": "r²SCAN+U (U = 1 eV on V)", "starting_structure": "a calculated one from the Materials Project"}, "values": {"gap_slope_with_pressure_meV_per_GPa": -23.5, "gap_slope_with_log_volume_eV": 0.22, "least_direct_gap_slope_with_log_volume_eV": 0.47, "log_moment_slope_with_log_volume": 0.01, "hydrostatic_bulk_modulus_GPa": 9.4}, "ground_state": {"method": "r²SCAN+U", "program": "dft", "energy_above_hull_meV_per_atom": 7, "band_gap_eV": 1.41, "magnetic_order": "antiferromagnetic"}, "notes_on_the_results": {"notes": ["With 2% less and more volume (steps of 0.02 in ln V), and the shape and atoms relaxed, in the same magnetic order, the pressure changes by +0.22 and −0.15 GPa, which is a bulk modulus of 9.4 GPa. Each 1% of volume changes a by −0.13%, b by 1.18% and c by 0.02%, and the angles too.", "The r²SCAN+U gap changes by −4 meV when squeezed and by +5 meV when stretched, so dE/d ln V is 0.22 eV and dE/dP is −23.5 meV per GPa.", "The least direct gap changes by −9 meV when squeezed and by +9 meV when stretched, so its dE/d ln V is 0.47 eV and its dE/dP is −49.6 meV per GPa.", "The integral of the spin density's size, which is 0.35 μB per atom, changes by −0.02% when squeezed and by +0.03% when stretched, so d ln m/d ln V is 0.01.", "A slope of under 1 eV in the volume is within the method's error, so even its sign is unsure.", "The remaining notes are on the crystal's structure and ground state.", "The crystal's relaxation began in space group Imma with 18 atoms in the primitive cell, and didn't keep that symmetry."]}, "run_times": {"this_property": ["r²SCAN+U relaxation in a fixed cell, 7 runs (18 atoms, 144 k-points, spin-polarised): from 35 s (1 step) to 1.7 min (5 steps) on 16 vCPUs (AMD EPYC), summing to 8.7 min.", "r²SCAN+U single point with band energies, 3 runs (18 atoms, 144 k-points, bands at 84 k-points, spin-polarised): 25 to 31 s each on 16 vCPUs (AMD EPYC), summing to 86 s.", "Together these used 2.7 vCPU-hours."]}}